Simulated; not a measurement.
{"formula": "Cu2ZnSnSe4", "space_group": "I-4", "property": "elastic stiffness", "method": {"name": "r²SCAN, from the stresses under strains of about 2% with the atoms relaxed, at 0 K", "program": "dft", "known_error": "In our tests of r²SCAN on semiconductors and insulators without moments, the bulk modulus was typically 6% from the measured one (167 crystals), and the shear modulus 4%, mostly too high (57)."}, "notes": ["The constants are the independent ones, in Voigt's notation, with x along a and y in the plane of a and b.", "The first three moduli are a polycrystal's, as Hill's means of Reuss's and Voigt's bounds, and they give the sound speeds and the Debye temperature. The hydrostatic bulk modulus is a single crystal's, in the limit of zero pressure. The minimum conductivity is Cahill's estimate of what vibrations alone would carry in the same solid fully disordered, at high temperature, and isn't the crystal's.", "An elastically stable crystal can still have unstable vibrations.", "The values leave out spin–orbit coupling.", "The remaining notes are on the crystal's structure and ground state.", "r²SCAN puts Cu's and Ag's filled d levels too high, so such a compound's gap is typically 0.6 to 1.1 eV too narrow, and can close."], "structure": {"cell": {"a": 5.7, "c": 11.378}, "sites": [["Cu", "2a", 0, 0, 0], ["Cu", "2c", 0, 0.5, 0.25], ["Zn", "2b", 0, 0, 0.5], ["Sn", "2d", 0, 0.5, 0.75], ["Se", "8g", 0.2333, 0.259, 0.1201]], "relaxed_in": "r²SCAN", "starting_structure": "a calculated one from the Materials Project"}, "values": {"bulk_modulus_GPa": 64.1, "shear_modulus_GPa": 26.8, "young_modulus_GPa": 70.6, "poisson_ratio": 0.32, "elastically_stable": true, "elastic_constants_GPa": {"C11": 85.9, "C12": 53.4, "C13": 53.1, "C33": 85.8, "C44": 37.4, "C66": 37.4, "C16": 0.2}, "density_g_per_cm3": 5.63, "hydrostatic_bulk_modulus_GPa": 64.1, "bulk_modulus_bounds_GPa": [64.1, 64.1], "shear_modulus_bounds_GPa": [24.7, 29.0], "universal_anisotropy_index": 0.87, "bulk_over_shear_modulus": 2.39, "young_moduli_along_x_y_z_GPa": [45.1, 45.1, 45.3], "linear_compressibilities_along_x_y_z_per_TPa": [5.18, 5.18, 5.24], "longitudinal_sound_speed_km_per_s": 4.21, "transverse_sound_speed_km_per_s": 2.18, "mean_sound_speed_km_per_s": 2.44, "debye_temperature_K": 255, "minimum_lattice_thermal_conductivity_W_per_m_K": 0.59}, "measured": ["Measured: density 5.657 g/cm³ (tetragonal, single crystal, grown by chemical transport, X-ray density).", "Measured: density 5.67 g/cm³.", "Measured: density 5.671 g/cm³ (tetragonal, single crystal, grown by Bridgman method, X-ray density)."], "ground_state": {"method": "r²SCAN", "program": "dft", "energy_above_hull_meV_per_atom": 6, "magnetic_order": "none"}, "run_times": {"this_property": ["r²SCAN relaxation in a fixed cell for the elastic constants, 4 runs (8 atoms, 12×12×12 k-mesh): from 2.6 min (4 steps) to 11 min (5 steps) on 16 vCPUs, summing to 31 min."]}}